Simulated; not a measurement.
{"property": "adsorption energy", "adsorbate": "PhSH", "adsorbate_name": "benzenethiol", "adsorbate_formula": "C6H6S", "surface": "bare β-Mo₂N(001)", "series": ["Adsorption of H2S and the thiols, RSH, on bare β-Mo₂N(001), changing the group R", "Adsorption of substituted benzenes on bare β-Mo₂N(001), changing the substituent"], "definition": "The energy of the slab with one adsorbate, less those of the relaxed clean slab and the free adsorbate, so that a negative one means binding. It has no zero-point, thermal or spin–orbit term.", "method": "Plane-wave PAW DFT, with a dipole correction and Gaussian smearing of 0.2 eV, extrapolated to none. r²SCAN+rVV10 relaxed the slabs at a cutoff of 570 eV with a shifted 2×2 mesh, and their energies are single points with a Γ-centred 3×3 mesh. rev-vdW-DF2 and vdW-DF2 each relaxed the lowest structure and its references again, with no search of its own (so a looser form may be lower in it) and with the slab scaled to its own lattice, at 510 eV (570 for vdW-DF2). The free adsorbate is in a box, at Γ with 0.01 eV of smearing, relaxed from a conformer that the learned potential OrbMol chose. The DFT code's cutoffs are the middle of a smooth edge, and its single points have its search for lower electronic states. The slab's runs have no spin, though r²SCAN+rVV10 would lower the clean one's free energy at this smearing by 0.04 eV by making it magnetic, which is probably an artefact.", "slab": "The slab was cut from the bulk crystal, with 4 atomic layers. The lowest 2 are held at the bulk's places. The best arrangements from annealing with the learned potential PET-MAD-S were at most 0.01 eV lower in DFT. Its cell has 64 Mo and 32 N, and one adsorbate on one side, which is 0.69 per nm².", "search": "The learned potential PET-MAD with D3 and another learned potential proposed poses from 240 starts and 64 further moves. DFT took a few steps in 13 trials, and went on to relax 7. The search was for the whole molecule, and didn't look for its reactions, whose products may lie much lower. Starts were put in contact, so a barrier may lie between the gas and a structure here.", "known_errors": "Against 5 measured energies of small molecules on RuO₂, IrO₂ and TiN, r²SCAN+rVV10 failed our check. It missed them by 0.47 eV on average (41% of their mean), mostly binding too strongly. The other methods' errors in the energies were 31% in rev-vdW-DF2, 17% in vdW-DF2 and 36% in RPBE. None of those adsorbates had S. Against the RPA on its own structures, on Cu, Ru, Mo and TiN, r²SCAN+rVV10 bound molecules more strongly by 0.42 eV on average (44%, in 38 cases), and atoms and radicals by 0.45 eV (12%, in 17). rev-vdW-DF2 did so by 21% and 13%. In 70 random cases, two searches that were at least as thorough as this one differed by over 0.05 eV in five (by up to 1.2 eV, or about 50%), and in a sixth only one of them found a minimum with the molecule whole. So a lower structure is missed in a few per cent or more. In 25 cases, 1.3 to 2 times the area moved the energy by 0.02 eV on average (1%), and 0.19 at most. On ten metallic faces two more held layers moved CO's and O's energies by 0.06 eV on average (2%), and by 0.13 at most.", "notes": ["The energies here count from a higher, metastable form."], "adsorption_energy_eV": {"r²SCAN+rVV10": -3.19, "rev-vdW-DF2": -2.88, "vdW-DF2": -1.27}, "agreement": "The 3 functionals agree on the sign. They span 1.92 eV, or 60% of r²SCAN+rVV10's value.", "lower_product_from_another_start": {"about": "So in r²SCAN+rVV10 the whole adsorbate is at best metastable. The barrier to this wasn't calculated and may be high, and other products may lie lower.", "binding": "It is split into C6H5S (bonded to the surface's Mo) and H (bonded to the surface's Mo). Within the adsorbate 1 S–H bond opened.", "energy_from_the_same_zero_eV": {"r²SCAN+rVV10": -4.5, "rev-vdW-DF2": -4.16, "vdW-DF2": -2.4}}, "log10_of_the_desorption_rate_per_s": {"about": "Only an estimate, which takes the binding energy for the barrier. Its prefactor of 1e16 per second is assumed, and could be off by two or three powers of ten. Each 0.1 eV of error in the energy is about another, and r²SCAN+rVV10 mostly binds too strongly, so the true rate is probably higher, and may lie outside the range. A reaction may come first.", "150 °C": {"r²SCAN+rVV10": -22, "range_over_the_functionals": [-22, 1]}, "300 °C": {"r²SCAN+rVV10": -12, "range_over_the_functionals": [-12, 5]}}, "in_r²SCAN+rVV10": {"geometry": {"about": "A bond here is a distance within 0.4 Å of the sum of two covalent radii, or 0.3 Å with H.", "binding": "6 of its C are each bonded to 1 Mo of the surface; its S is bonded to 2 Mo of the surface.", "bonds_to_the_surface": {"adsorbate C (which had bonds to 2 C and 1 H) to surface Mo (which had 2 N among its neighbours)": {"ang": [2.19, 2.33], "bond_index_ICOBI": [0.56, 0.49]}, "adsorbate C (which had bonds to 2 C and 1 H) to surface Mo (which had 3 N among its neighbours)": {"ang": [2.26, 2.44, 2.6], "bond_index_ICOBI": [0.44, 0.34, 0.22]}, "adsorbate S (which had bonds to 1 C and 1 H) to surface Mo (which had 2 N among its neighbours)": {"ang": [2.64], "bond_index_ICOBI": [0.29]}, "adsorbate S (which had bonds to 1 C and 1 H) to surface Mo (which had 3 N among its neighbours)": {"ang": [2.69], "bond_index_ICOBI": [0.3]}, "adsorbate C (which had bonds to 2 C and 1 S) to surface Mo (which had 3 N among its neighbours)": {"ang": [2.45], "bond_index_ICOBI": [0.27]}}, "height_of_its_lowest_C_over_the_outermost_Mo_and_N_ang": 1.87, "its_most_changed_bonds_free_and_adsorbed_ang": {"C–C": [[1.388, 1.494], [1.387, 1.48], [1.396, 1.47], [1.389, 1.451]], "S–H": [[1.341, 1.383]], "S–C": [[1.762, 1.802]]}, "largest_move_in_the_slab_but_for_H_ang": {"N": 0.49}, "shortest_distance_to_its_periodic_images_ang": 6.13}, "parts_of_the_energy_eV": {"straining_the_slab": 0.91, "straining_the_adsorbate": 1.92, "between_its_periodic_images_without_the_slab": 0.0, "joining_the_two_in_those_shapes": -6.02}, "rVV10's_term_within_the_whole_eV": -0.84, "bader_charges_e": {"net_on_the_adsorbate's_atoms": -1.22, "at_its_closest_bonds_before_and_after": {"surface Mo (which had 2 N among its neighbours)": [0.62, 0.9], "adsorbate S (which had bonds to 1 C and 1 H)": [0.1, -0.16], "adsorbate C (which had bonds to 2 C and 1 S)": [-0.15, -0.29], "adsorbate C (which had bonds to 2 C and 1 H)": [0.0, -0.18]}}, "dipole_of_the_free_adsorbate_debye": 1.03, "work_function_clean_and_covered_eV": [3.79, 3.48], "d_band_centre_of_the_clean_site_from_the_fermi_level_eV": {"Mo": -0.34}, "other_relaxed_structures": [{"binding": "6 of its C are each bonded to 1 Mo of the surface; its S is bonded to 1 Mo of the surface.", "closest_bonds": ["adsorbate C (which had bonds to 2 C and 1 H) to surface Mo (which had 2 N among its neighbours), 2.19 Å", "adsorbate C (which had bonds to 2 C and 1 H) to surface Mo (which had 2 N among its neighbours), 2.28 Å"], "energy_from_the_same_zero_eV": -3.18}, {"binding": "6 of its C are each bonded to 1 Mo of the surface. It donates 1 hydrogen bond.", "closest_bonds": ["adsorbate C (which had bonds to 2 C and 1 S) to surface Mo (which had 2 N among its neighbours), 2.22 Å", "adsorbate C (which had bonds to 2 C and 1 H) to surface Mo (which had 2 N among its neighbours), 2.24 Å"], "energy_from_the_same_zero_eV": -2.84}], "structure": {"about": "In Å, from the slab's nearest atom, with z along the outward normal.", "cell_ang": [[12.014, 0.0, 0.0], [0.0, 12.014, 0.0], [0.0, 0.0, 27.0]], "adsorbate": ["S -1.99 -1.60 2.15", "C -0.19 -1.56 2.13", "C 0.62 -2.75 2.26", "C 2.11 -2.61 2.25", "C 2.67 -1.28 2.40", "C 1.87 -0.12 2.32", "C 0.40 -0.22 2.14", "H -2.27 -1.54 3.51", "H 0.19 -3.61 2.77", "H 2.63 -3.39 2.81", "H 3.67 -1.19 2.81", "H 2.24 0.79 2.78", "H -0.19 0.54 2.65"], "nearest_atoms_of_the_slab": ["Mo 0.00 0.00 0.00", "Mo -0.15 -2.99 0.14", "Mo 2.90 -2.95 0.10", "Mo 3.04 0.05 0.19", "Mo -2.99 -2.94 0.11", "N 1.47 -1.48 -0.06", "Mo -2.91 -0.04 0.17", "N -1.54 1.58 0.41", "N -1.56 -4.58 0.45", "N -4.58 -1.48 0.35", "N 4.47 -4.53 0.46", "N 4.50 1.56 0.50", "Mo -0.02 3.04 0.12", "Mo 2.97 3.03 0.04", "Mo -0.02 -6.00 0.03", "Mo 2.97 -5.99 0.13", "Mo 5.99 0.01 0.05", "Mo -1.56 -1.51 -1.69"]}}, "as_the_other_functionals_relaxed_it": {"rev-vdW-DF2": {"lattice_longer_by_percent": 0.3, "bond_from_its_C_to_Mo_ang": 2.2}, "vdW-DF2": {"lattice_longer_by_percent": 2.9, "binding": "4 of its C are each bonded to 1 Mo of the surface; its S is bonded to 1 Mo of the surface.", "bond_from_its_C_to_Mo_ang": 2.3}}, "orbital_levels_from_the_vacuum_eV": {"about": "An empty level within 1.2 eV of the vacuum is left out.", "r²SCAN+rVV10": {"free_adsorbate": {"highest_filled": -5.56}}}, "runs_below": "They are those on the slab with its adsorbate, and any that ran out of memory. The references' had like inputs, and are left out with their warnings. The first steps were stopped after six on purpose, which the DFT code can call a failure.", "run_times": ["relaxations with a learned potential, and not DFT (109 atoms): 49 s on one shared H100.", "search for poses with the learned potential PET-MAD-S 1.6.0 and D3 (109 atoms): 986 s on 16 vCPUs (Intel Xeon).", "r²SCAN+rVV10 first steps from several poses in the DFT code, 4 runs (109 atoms): 1,133 to 2,129 s each on 8 vCPUs (Intel Xeon).", "r²SCAN+rVV10 relaxation, 7 runs (109 atoms): 221 to 676 s each on 8 vCPUs (AMD EPYC, Intel Xeon).", "r²SCAN+rVV10 single point, 4 runs (109 atoms): 279 to 914 s each on 16 vCPUs (AMD EPYC, Intel Xeon).", "rev-vdW-DF2 relaxation, 2 runs (109 atoms): 319 to 427 s each on 8 vCPUs (AMD EPYC, Intel Xeon).", "rev-vdW-DF2 single point, 2 runs (109 atoms): 195 to 199 s each on 16 vCPUs (AMD EPYC).", "vdW-DF2 relaxation, 2 runs (109 atoms): 1,156 to 2,065 s each on 8 vCPUs (AMD EPYC, Intel Xeon).", "vdW-DF2 single point, 2 runs (109 atoms): 191 to 306 s each on 16 vCPUs (AMD EPYC, Intel Xeon)."]}